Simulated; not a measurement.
{"step": "SiH3Cl* → SiH2Cl* + H*", "face": "Cu(111)", "about": "Part of a network of reactions for the thermal atomic layer deposition of Cu on itself. The slab was cut from the crystal at rev-vdW-DF2's lattice (a = 3.608 Å), and is 6.2 Å thick, with its lowest 50% of atoms held. In rev-vdW-DF2's tests of this slab with Cl, CO and an adatom, a finer k-mesh than the energies' moved an energy of adsorption by up to 0.02 eV (1.4%), a wider cell (where the site was the same) by 0.03 eV (2.2%), and more held layers by 0.04 eV (3.0%), where the percentages are of those energies' mean size.", "method": "Plane-wave PAW DFT in our DFT code. rev-vdW-DF2 made the structures and vibrations, from starts that learned potentials proposed, and r²SCAN+rVV10, optB88-vdW and RPBE are single points on those structures. optB88-vdW is close kin to rev-vdW-DF2, so their agreement shows little, and RPBE has no dispersion, so it binds large fragments too weakly. A star marks what is adsorbed. Each fragment is alone in its cell on a clean face, where a film that grows is crowded and rough. Energies are electronic, with no zero-point energy unless they say so. The slab is Cu64, with its lowest 32 atoms held, in a cell of 0.90 nm² by 22.5 Å, with a dipole correction. Its k-mesh is 2×2 shifted for structures and 4×4 shifted for energies, which are extrapolated from a Gaussian smearing of 0.2 eV. Each energy had a search for lower electronic states. rev-vdW-DF2's also tested for a magnet, and the other methods have spin only where it found one. Wavenumbers are with the slab held still, so by the reduced mass the stretch of a bond to one of its atoms is too low, by up to about half where that atom is much the lighter. Reactants and products are each at their lowest found, and apart, from runs that aren't among those timed here. For a metal complex that any cycle doses, a whole silane, H2, O2, O3 and N2O, that is only among the forms in which it lands from the gas. Free molecules and solids were relaxed in rev-vdW-DF2 too, in cells and meshes of their own, and each method has one cutoff for them and the slab. Atoms count as bonded within 1.22 times the sum of their covalent radii plus 0.1 Å, and hollows of different stacking aren't told apart.", "search": "The learned potential PET-MAD began 18 scans and 40 guesses with the bonds half made, and refined the lowest, which it also tried at 24 other places. Another learned potential climbed from 32 copies of the lowest tops. DFT tried 4 of the lowest paths, and a lower one may exist. Moves between sites and conformers are taken to be faster than the step. One calculator jumped between all these structures, which is the likely cause of any warning on its trajectory's energy.", "known_errors": ["Against 15 barriers of small molecules on Ru, Rh, Ir and NiAl, derived from measurements (three are those of functionals that match molecular beams, one of them RPBE), the mean absolute error was 0.41 eV (46% of the mean size) in rev-vdW-DF2, 0.50 (55%) in r²SCAN+rVV10, 0.35 (39%) in optB88-vdW and 0.16 (18%) in RPBE. On average rev-vdW-DF2 put the 7 from the gas 0.56 eV (77%) too low, the 5 splittings on the surface 0.29 eV (31%) too low and the 3 recombinations 0.28 eV (22%) too high. In rev-vdW-DF2, 29 differences between them of over 0.2 eV (0.87 on average) were 58% off, and 86% had the right sign. So rev-vdW-DF2 missed our pass mark (0.2 eV and 25%, with differences under 50% off and 85% right in sign). RPBE met it. Trends between faces are barely tested. No measured case had a halogen, a precursor or a large ligand, or was on Mo or a silicide.", "A random 162 steps were searched again on PET-MAD alone, about three times as hard and from another seed. In rev-vdW-DF2 its top was over 0.1 eV lower (about 14% of a typical barrier) in 24, and that much higher in 11. Only 10 of the lower ones were converged saddles that lead to the products, and those were at most 0.5 eV lower.", "As a test of the program alone, VASP made r²SCAN+rVV10 single points on the same structures for 1099 steps of smaller fragments without spin. Its barriers differed from our DFT code's by a mean 0.004 eV (0.6% of their mean size), and by at most 0.03."], "outcome": "The top is a saddle that was converged on DFT's forces, with a negative curvature along its mode. DFT relaxations from its two sides gave the structures before and after it. Those could stop at 0.05 eV/Å, so either may be a shelf and no true minimum.", "top_above_the_reactants_eV": {"rev-vdW-DF2": 0.03, "r²SCAN+rVV10": 0.03, "optB88-vdW": 0.04, "RPBE": 0.03, "range": "0.01 eV, of values near zero (0.01 eV without RPBE)"}, "top_above_the_free_molecule_eV": {"rev-vdW-DF2": -0.36, "r²SCAN+rVV10": -0.78, "optB88-vdW": -0.23, "RPBE": 0.47, "range": "1.25 eV, 272% of their mean size (0.55 eV without RPBE)", "signs": "differ, but only by RPBE's"}, "reaction_energy_eV": {"rev-vdW-DF2": -0.43, "r²SCAN+rVV10": -0.47, "optB88-vdW": -0.44, "RPBE": -0.45, "range": "0.04 eV, 9% of their mean size (0.04 eV without RPBE)", "signs": "agree"}, "rates": {"about": "By transition-state theory, at kT/h over the highest in free energy of the top and the two sides, with no tunnelling, diffusion or count of equivalent paths. Where two fragments meet, a constant is per site, and is to be multiplied by both coverages. The adsorbate's atoms vibrate harmonically on a rigid slab, with imaginary modes and those under 50 cm⁻¹ raised to that, which understates the entropy of what is loosely bound.", "°C": [200, 300, 400], "forward": {"rev-vdW-DF2_zero_point_change_to_the_top_eV": -0.05, "rev-vdW-DF2_prefactor_over_the_top_at_300_°C_per_s": "8.2e+12", "log10_rate_constant_per_s": {"rev-vdW-DF2": [13.0, 13.1, 13.1], "r²SCAN+rVV10": [13.0, 13.1, 13.1], "optB88-vdW": [13.0, 13.0, 13.0], "RPBE": [13.0, 13.1, 13.1], "range": [0.0, 0.1, 0.1], "range_without_RPBE": [0.0, 0.1, 0.1]}}, "backward": {"rev-vdW-DF2_zero_point_change_to_the_top_eV": -0.04, "rev-vdW-DF2_prefactor_over_the_top_at_300_°C_per_s": "7.5e+12", "log10_rate_constant_per_s": {"rev-vdW-DF2": [8.3, 9.2, 9.8], "r²SCAN+rVV10": [7.9, 8.8, 9.5], "optB88-vdW": [8.1, 9.0, 9.6], "RPBE": [8.1, 9.0, 9.6], "range": [0.4, 0.4, 0.3], "range_without_RPBE": [0.4, 0.4, 0.3]}}, "from_the_gas": {"about": "Of an ideal gas that is trapped at every collision, and then either leaves or takes this step, on 15 sites a nm².", "collisions_per_site_and_s_at_10_Pa": [9900.0, 9000.0, 8300.0], "log10_chance_per_collision": {"rev-vdW-DF2": [0.0, -0.2, -0.3], "r²SCAN+rVV10": [0.0, 0.0, 0.0], "optB88-vdW": [-0.5, -0.8, -1.0], "RPBE": [-7.8, -6.9, -6.2], "range": [7.8, 6.9, 6.2], "range_without_RPBE": [0.5, 0.8, 1.0]}}}, "in_rev-vdW-DF2": {"apart": {"SiH3Cl*": "Si to 2 Cu; H to 1 Cu (×2)", "H*": "H to 3 Cu", "SiH2Cl*": "Si to 3 Cu; H to 1 Cu"}, "along_the_path": {"before": {"eV_against_the_top_on_the_structures_mesh": -0.03, "parting_Si1–H2_Å": 1.68, "bonded": "Si to 2 Cu; H to 1 Cu (×2)"}, "top": {"eV_against_the_top_on_the_structures_mesh": 0.0, "parting_Si1–H2_Å": 1.93, "bonded": "Si to 2 Cu; H to 1 Cu (×2)"}, "after": {"eV_against_the_top_on_the_structures_mesh": -0.33, "parting_Si1–H2_Å": 2.92, "bonded": "Si to 2 Cu; H to 3 Cu; H to 1 Cu"}}, "at_the_top": {"bonds_to_the_slab_Å": {"Si1–Cu(s)": [2.29, 2.37], "H2–Cu(s)": [1.58], "H4–Cu(s)": [1.68]}, "own_bonds_Å": {"Si1–H3": 1.49, "Si1–H4": 1.65, "Si1–Cl5": 2.11}, "bader_charge_e": -0.16, "bader_charges_e": {"Si1": 1.97, "H2": -0.27, "H3": -0.62, "H4": -0.51, "Cl5": -0.73}, "work_function_eV": {"clean": 5.02, "with_it": 4.94}, "d_band_centre_of_the_bonded_atoms_when_clean_eV": -2.44, "largest_move_of_a_slab_atom_Å": 0.1, "wavenumbers_cm-1": "473i 38 65 88 181 278 388 454 526 665 725 1140 1371 1521 2153", "structure_Å": "Si1 0.00 0.00 1.97; H2 0.93 1.60 1.44; H3 -0.80 0.66 3.04; H4 -0.87 -1.38 1.76; Cl5 1.69 -0.84 2.92; Cu(s) -0.79 -1.21 0.09; Cu(s) 0.52 1.06 0.01"}}, "notes": ["In RPBE the reactant lies above the free molecule at this structure, so that method's rates here mean little."], "run_times": ["a search for a fragment's poses with the learned potential PET-MAD (69 atoms): 298 s on 16 vCPUs (Intel Xeon).", "a search for a step's saddles with the learned potential PET-MAD (69 atoms): 1,012 s on 16 vCPUs (Intel Xeon).", "rev-vdW-DF2 search for a saddle and its ends in our DFT code, with the learned potential PET-MAD choosing the steps, 2 runs (69 atoms): 593 to 848 s each on 16 vCPUs (Intel Xeon).", "rev-vdW-DF2 relaxation of a slab in our DFT code (64 atoms): 33 s on 16 vCPUs (AMD EPYC).", "rev-vdW-DF2 single point on a slab in our DFT code, with a search for lower electronic states, 3 runs (64 to 69 atoms): 61 to 389 s each on 16 vCPUs (AMD EPYC, Intel Xeon).", "r²SCAN+rVV10 single point on a slab in our DFT code, with a search for lower electronic states, 2 runs (64 to 69 atoms): 156 to 225 s each on 16 vCPUs (AMD EPYC, Intel Xeon).", "optB88-vdW single point on a slab in our DFT code, with a search for lower electronic states, 2 runs (64 to 69 atoms): 51 to 120 s each on 16 vCPUs (AMD EPYC, Intel Xeon).", "RPBE single point on a slab in our DFT code, with a search for lower electronic states, 2 runs (64 to 69 atoms): 42 to 44 s each on 16 vCPUs (AMD EPYC).", "searches for saddles and their ends with a learned potential, and not DFT (69 atoms): 22 s on one shared H100.", "rev-vdW-DF2 force constants of an adsorbate by finite differences in our DFT code (69 atoms): 474 s on 16 vCPUs (AMD EPYC)."]}